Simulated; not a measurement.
{"fragment": "CH2NH2", "formula": "CH4N", "face": "tetragonal MoSi₂(112)", "about": "Part of a network of reactions for the thermal atomic layer deposition of MoSi2 on itself. The slab was cut from the crystal at rev-vdW-DF2's lattice (a = 3.215, c = 7.867 Å), and is 8.3 Å thick, with its lowest 57% of atoms held and Si outermost. In rev-vdW-DF2 it had the lowest surface energy of 19 endings of 9 low-index faces that aren't polar, each in its smallest cell, at chemical potentials midway between those of the film's equilibria with its two neighbouring solids. In rev-vdW-DF2's tests of this slab with Cl, CO and an adatom, a finer k-mesh than the energies' moved an energy of adsorption by up to 0.02 eV (1.8%), a wider cell (where the site was the same) by 0.03 eV (2.3%), and more held layers by 0.09 eV (7.4%), where the percentages are of those energies' mean size. Its outer atoms shift off their symmetric places, in patterns that lie within 0.02 eV a cell of one another. The film is taken to be this form of the crystal, though it may grow in another, or be amorphous.", "method": "Plane-wave PAW DFT. rev-vdW-DF2 made the structures and vibrations, from starts that learned potentials proposed, and r²SCAN+rVV10, optB88-vdW and RPBE are single points on those structures. optB88-vdW is close kin to rev-vdW-DF2, so their agreement shows little, and RPBE has no dispersion, so it binds large fragments too weakly. A star marks what is adsorbed. Each fragment is alone in its cell on a clean face, where a film that grows is crowded and rough. Energies are electronic, with no zero-point energy unless they say so. The slab is Mo24Si60, with its lowest 48 atoms held, in a cell of 1.24 nm² by 25 Å, with a dipole correction. Its k-mesh is 2×2 shifted for structures and 3×3 for energies, which are extrapolated from a Gaussian smearing of 0.2 eV. Each energy had a search for lower electronic states. rev-vdW-DF2's also tested for a magnet, and the other methods have spin only where it found one. Free molecules and solids were relaxed in rev-vdW-DF2 too, in cells and meshes of their own, and each method has one cutoff for them and the slab. Atoms count as bonded within 1.22 times the sum of their covalent radii plus 0.1 Å, and hollows of different stacking aren't told apart. Wavenumbers are with the slab held still, so by the reduced mass the stretch of a bond to one of its atoms is too low, by up to about half where that atom is much the lighter.", "search": "The learned potential PET-MAD relaxed 40 starts, which were made by docking it at random sites. It then tried 16 changes to the lowest. Another learned potential relaxed 96 more starts. DFT relaxed 5 of the proposed structures.", "known_errors": ["Against 9 binding energies of H, O and small molecules on Ru, Rh and Ir, derived from measurements, the mean absolute error was 0.33 eV (29% of the mean size) in rev-vdW-DF2, 0.49 (43%) in r²SCAN+rVV10, 0.33 (29%) in optB88-vdW and 0.29 (25%) in RPBE. In rev-vdW-DF2, all of them were too strong. RPBE's error is mostly that of NH₃ and two alkanes, which it binds too weakly or not at all. In rev-vdW-DF2, 7 differences between them of over 0.2 eV (0.61 on average) were 25% off, and 100% had the right sign. So rev-vdW-DF2 missed our pass mark (0.2 eV and 25%, with differences under 50% off and 85% right in sign). Trends between faces are barely tested. No measured case had a halogen, a precursor or a large ligand, or was on Mo or a compound.", "A random 75 early fragments were searched again, about three times as hard and from another seed. In rev-vdW-DF2 that found a state over 0.1 eV lower (3% of a mean formation energy) in 6 of them, by at most 0.8 eV. The larger ones among them had had about 50 to 65 starts on PET-MAD, where later ones have 112."], "formation_energy_eV": {"reaction": "CH4(g) + NH3(g) → CH2NH2* + 1.5 H2(g)", "rev-vdW-DF2": 0.35, "r²SCAN+rVV10": 0.4, "optB88-vdW": 0.34, "RPBE": 1.02, "range": "0.68 eV, 129% of their mean size (0.06 eV without RPBE)", "signs": "agree"}, "in_rev-vdW-DF2": {"bonded": "C to 1 Si; N to 1 Si", "bonds_to_the_slab_Å": {"C1–Si(s)": [1.96], "N4–Si(s)": [2.11]}, "own_bonds_Å": {"C1–H2": 1.1, "C1–H3": 1.1, "C1–N4": 1.49, "N4–H5": 1.03, "N4–H6": 1.03}, "bader_charge_e": -0.61, "bader_charges_e": {"C1": -0.3, "H2": 0.03, "H3": 0.03, "N4": -1.13, "H5": 0.38, "H6": 0.37}, "work_function_eV": {"clean": 4.58, "with_it": 3.87}, "largest_move_of_a_slab_atom_Å": 0.16, "poses_and_their_eV_above_it_on_the_structures_mesh": [["C to 1 Si; N to 1 Si", 0.0], ["C to 1 Si", 0.12], ["C to 1 Si; N to 1 Mo", 0.36]], "structure_Å": "C1 0.00 0.00 1.89; H2 -0.75 0.34 2.62; H3 1.00 0.29 2.24; N4 -0.03 -1.48 1.72; H5 -0.98 -1.86 1.86; H6 0.62 -1.98 2.34; Si(s) -0.26 0.72 0.09; Si(s) 0.32 -1.72 -0.34"}, "run_times": ["a search for a fragment's poses with the learned potential PET-MAD (90 atoms): 203 s on 16 vCPUs (AMD EPYC).", "relaxations with a learned potential, and not DFT (90 atoms): 14 s on one shared H100.", "rev-vdW-DF2 relaxation of a slab, 6 runs (84 to 90 atoms): 23 to 212 s each on 16 vCPUs (AMD EPYC).", "rev-vdW-DF2 single point on a slab, with a search for lower electronic states, 3 runs (84 to 90 atoms): 16 to 190 s each on 16 vCPUs (AMD EPYC).", "r²SCAN+rVV10 single point on a slab, with a search for lower electronic states, 2 runs (84 to 90 atoms): 92 to 137 s each on 16 vCPUs (AMD EPYC).", "optB88-vdW single point on a slab, with a search for lower electronic states, 2 runs (84 to 90 atoms): 29 to 58 s each on 16 vCPUs (AMD EPYC).", "RPBE single point on a slab, with a search for lower electronic states, 2 runs (84 to 90 atoms): 41 to 63 s each on 16 vCPUs (AMD EPYC).", "rev-vdW-DF2 force constants of an adsorbate by finite differences in the DFT code (90 atoms): 608 s on 16 vCPUs (AMD EPYC)."]}